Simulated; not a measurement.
{"series": "One N atom in each repeat of the asymmetric 70° boundary (10 -6 -4 1)/(8 -6 -2 -9) of Ru (hcp)", "what_changes": "its site, of which the three lowest are chosen and the rest sampled", "about": "These values are gathered from the members' own records, and the series may have further members that aren't given here. A pair of members is compared in the methods that have both. The methods disagree on it if two put it in opposite orders, each by more than any stated margin, and it's otherwise too close to tell if one is within that margin. Signs are counted likewise. A percentage is null where the mean size is within the margin. Agreement between methods doesn't show that they're right.", "quantities": [{"quantity": "the added specific resistance at 300 K, in fΩ m²", "methods_and_checks": ["Plane-wave DFT, of one flat boundary in a small repeat, which r²SCAN relaxed from learned potentials' proposals. Clean, it has about 0.76 fΩ m² in r²SCAN. A resistance is from the Landauer transmission, and leaves out the perfect crystals' ballistic one. We found no usable measurement of what a known amount of an impurity adds to a boundary's resistance. On elemental metals' clean boundaries this method missed its lab check, as in earlier studies, since real polycrystals resisted up to several times as much. These energies haven't been compared with measurements."], "members": [{"member": "number 1 of a learned potential's 130 sites", "r²SCAN": -0.027, "PBEsol": -0.028, "LAK": -0.025}, {"member": "number 2 of a learned potential's 130 sites", "r²SCAN": 0.007, "PBEsol": 0.007, "LAK": 0.008}, {"member": "number 3 of a learned potential's 130 sites", "r²SCAN": 0.031, "PBEsol": 0.03, "LAK": 0.032}, {"member": "number 16 of a learned potential's 130 sites", "r²SCAN": -0.013, "PBEsol": -0.014, "LAK": -0.011}, {"member": "number 42 of a learned potential's 130 sites", "r²SCAN": 0.074, "PBEsol": 0.072, "LAK": 0.079}, {"member": "number 67 of a learned potential's 130 sites", "r²SCAN": 0.061, "PBEsol": 0.06, "LAK": 0.061}, {"member": "number 92 of a learned potential's 130 sites", "r²SCAN": 0.088, "PBEsol": 0.088, "LAK": 0.09}, {"member": "number 118 of a learned potential's 130 sites", "r²SCAN": 0.071, "PBEsol": 0.072, "LAK": 0.073}], "agreement": {"margin": 0.01, "all methods": {"on_each_member's_sign": {"agree": 7, "disagree": 0, "too_close_to_tell": 1}, "on_each_pair's_order": {"agree": 26, "disagree": 0, "too_close_to_tell": 2}}, "PBEsol against r²SCAN": {"on_each_member's_sign": {"agree": 7, "disagree": 0, "too_close_to_tell": 1}, "on_each_pair's_order": {"agree": 26, "disagree": 0, "too_close_to_tell": 2}, "mean_difference": -0.000625, "mean_absolute_difference_as_percent_of_the_mean_size": 1.9, "mean_absolute_difference_in_changes_between_members_as_percent_of_their_mean_size": 2.0}, "LAK against r²SCAN": {"on_each_member's_sign": {"agree": 7, "disagree": 0, "too_close_to_tell": 1}, "on_each_pair's_order": {"agree": 26, "disagree": 0, "too_close_to_tell": 2}, "mean_difference": 0.00188, "mean_absolute_difference_as_percent_of_the_mean_size": 4.0, "mean_absolute_difference_in_changes_between_members_as_percent_of_their_mean_size": 2.9}}}, {"quantity": "the segregation energy from the bulk, in eV for each guest, which favours the boundary if negative", "methods_and_checks": ["Plane-wave DFT, of one flat boundary in a small repeat, which r²SCAN relaxed from learned potentials' proposals. Clean, it has about 0.76 fΩ m² in r²SCAN. A resistance is from the Landauer transmission, and leaves out the perfect crystals' ballistic one. We found no usable measurement of what a known amount of an impurity adds to a boundary's resistance. On elemental metals' clean boundaries this method missed its lab check, as in earlier studies, since real polycrystals resisted up to several times as much. These energies haven't been compared with measurements."], "members": [{"member": "number 1 of a learned potential's 130 sites", "r²SCAN": -2.23, "PBEsol": -2.2, "RPBE": -2.08}, {"member": "number 2 of a learned potential's 130 sites", "r²SCAN": -1.92, "PBEsol": -1.96, "RPBE": -1.76}, {"member": "number 3 of a learned potential's 130 sites", "r²SCAN": -2.0, "PBEsol": -1.95, "RPBE": -1.87}, {"member": "number 16 of a learned potential's 130 sites", "r²SCAN": -1.55, "PBEsol": -1.59, "RPBE": -1.43}, {"member": "number 42 of a learned potential's 130 sites", "r²SCAN": -1.17, "PBEsol": -1.14, "RPBE": -1.07}, {"member": "number 67 of a learned potential's 130 sites", "r²SCAN": -0.64, "PBEsol": -0.57, "RPBE": -0.6}, {"member": "number 92 of a learned potential's 130 sites", "r²SCAN": -0.49, "PBEsol": -0.43, "RPBE": -0.45}, {"member": "number 118 of a learned potential's 130 sites", "r²SCAN": -0.21, "PBEsol": -0.03, "RPBE": -0.19}], "agreement": {"margin": 0.1, "all methods": {"on_each_member's_sign": {"agree": 7, "disagree": 0, "too_close_to_tell": 1}, "on_each_pair's_order": {"agree": 27, "disagree": 0, "too_close_to_tell": 1}}, "PBEsol against r²SCAN": {"on_each_member's_sign": {"agree": 7, "disagree": 0, "too_close_to_tell": 1}, "on_each_pair's_order": {"agree": 27, "disagree": 0, "too_close_to_tell": 1}, "mean_difference": 0.0425, "mean_absolute_difference_as_percent_of_the_mean_size": 4.9, "mean_absolute_difference_in_changes_between_members_as_percent_of_their_mean_size": 8.5}, "RPBE against r²SCAN": {"on_each_member's_sign": {"agree": 8, "disagree": 0}, "on_each_pair's_order": {"agree": 27, "disagree": 0, "too_close_to_tell": 1}, "mean_difference": 0.095, "mean_absolute_difference_as_percent_of_the_mean_size": 7.4, "mean_absolute_difference_in_changes_between_members_as_percent_of_their_mean_size": 7.0}}}]}